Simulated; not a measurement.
{"formula": "LiGdSn", "space_group": "P6_3mc", "property": "Mössbauer parameters", "of": {"nucleus": "119Sn"}, "method": {"name": "r²SCAN", "program": "dft", "known_error": "In our tests its isomer shifts missed 27 measured ones by 0.12 mm/s on average, and its splittings were typically a quarter off, and too large for tin(II)."}, "notes": ["The parameters are for atoms at rest. Velocities are for the γ ray of 23.87 keV. The splitting has the sign of eQVzz, for the excited level's tabulated quadrupole moment Q of −132 mb (Stone, IAEA, INDC(NDS)-0833, 2021). A site's number counts its element's sites in the structure's order.", "The hyperfine field rests on the calculated magnetic order, leaves out its orbital and dipolar parts, and isn't given as a value. At Sb in Pd₂MnSb it was 15% too large (Phys. Rev. C 13, OSTI 7362589).", "The isomer shift is against CaSnO₃ or SnO₂, from the density at the nucleus by a straight line that is fitted to the measured shifts of 27 sites. How well it ranks similar crystals hasn't been tested.", "Spin–orbit coupling is left out, which can move the gradients at and beside Gd and Sn. In our tests it moved some heavy elements' by next to nothing, and Bi's in Bi₂Se₃ by over half.", "The gradients are those of the magnetic state, whose order, uneven filling of the orbitals or slight distortion can give a site a gradient or an asymmetry that the structure's symmetry forbids.", "A range runs over a site's atoms, which the magnetic state makes differ.", "The remaining notes are on the crystal's structure and ground state.", "A non-collinear magnetic order, of which none was calculated, may be lower.", "r²SCAN can choose the wrong magnetic order in a metal."], "caution": "The crystal's structure or ground state is in some doubt; see the notes after the results.", "values": {"sites": {"Sn1": {"isomer_shift_mm_per_s": 1.77, "quadrupole_splitting_mm_per_s": -0.39, "Vzz_1e21_V_per_m2": 4.71, "asymmetry": 0.06, "Vzz_axis": "along c", "contact_hyperfine_field_T": null}, "Sn2": {"isomer_shift_mm_per_s": 1.78, "quadrupole_splitting_mm_per_s": -0.58, "Vzz_1e21_V_per_m2": 6.93, "asymmetry": {"from": 0.12, "to": 0.14}, "contact_hyperfine_field_T": null}}, "mean_isomer_shift_mm_per_s": 1.78}, "structure": {"cell": {"a": 9.415, "c": 7.438}, "sites": [["Li", "2b", "1/3", "2/3", 0], ["Li", "6c", 0.1668, 0.8332, 0.3875], ["Gd", "2a", 0, 0, 0.176], ["Gd", "6c", 0.489, 0.511, 0.6807], ["Sn", "2b", "1/3", "2/3", 0.4127], ["Sn", "6c", 0.1668, 0.8332, 0.9439]], "relaxed_in": "r²SCAN", "starting_structure": "a calculated one from the Materials Project"}, "ground_state": {"method": "r²SCAN", "program": "dft", "energy_above_hull_meV_per_atom": 0, "magnetic_order": "ferrimagnetic", "kind_of_order_is_decided_in_this_method": false}, "notes_on_the_results": {"notes": ["At Sn1 the calculation gives a contact hyperfine field of size 6.9 T.", "At Sn2 the calculation gives a contact hyperfine field of size 6.5 to 7.1 T.", "By Löwdin's projections, Sn1's valence shell holds 1.39 s and 3.59 p electrons, of which the p orbital along the axis of Vzz holds 1.17 electrons, and the two across it 1.21 each on average; Sn2's valence shell holds 1.39 s and 3.55 p electrons, of which the p orbital along the axis of Vzz holds 1.15 electrons, and the two across it 1.20 each on average. These counts move charge from anions to cations, so they compare only between sites with like neighbours, and to about 0.03 electron. In our tests an imbalance of under 0.2 electron followed the gradient poorly. In a few test crystals an s electron was worth about +3.6 mm/s of shift, and a p electron −0.4.", "The remaining notes are on the crystal's structure and ground state.", "Learned potentials relaxed some other structures of this formula and put them higher, and DFT didn't calculate them, so one may still be lower.", "The magnetic order is undecided, since the lowest states are too close to rank with confidence. Its opposed Gd moments are equal, as in an antiferromagnet, and it counts as ferrimagnetic only because no symmetry relates their sites."]}, "run_times": {"this_property": ["r²SCAN single point with electric field gradients, 2 runs (24 atoms, spin-polarised): 3.1 min (189 k-points) and 5.4 min (441 k-points) on 16 vCPUs (AMD EPYC).", "r²SCAN single point (24 atoms, 189 k-points, spin-polarised): 4.0 min on 16 vCPUs (AMD EPYC).", "Together these used 3.3 vCPU-hours."]}}